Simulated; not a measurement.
{"formula": "CsCrCl3", "space_group": "C2/c", "property": "magnetic ground state among collinear orders", "method": {"name": "r²SCAN+U+rVV10 (U = 1 eV on Cr)", "program": "dft", "known_error": "On oxides and halides with a U in our tests, it told rightly whether a magnet has a net moment or is an antiferromagnet in 158 of 184, missed measured ordered moments by 0.3 μB on average, and gave an order to 10 of 11 that really have none. Its competing phases and elements may have used any of our builds. Put on one zero, their energies agreed within 0.13 meV per atom in nine of ten, but about one magnetic run in fifty ended in another state."}, "notes": ["The moments are spins alone, and a site's is that within a sphere whose radius is about 0.4 of its atom's shortest bond.", "A label such as Cl2 counts that element's sites, in the structure's order.", "In our tests on five chlorides and bromides, the gap in r²SCAN with a U was up to 1.5 eV too narrow.", "With a U, an order of the d orbitals can distort a crystal far more than it really does."], "caution": "Some of these results are doubtful; see the notes after them.", "values": {"magnetic_order": "antiferromagnetic", "kind_of_order_is_decided_in_this_method": true, "net_moment_μB_per_formula_unit": 0.0, "site_moments_μB": {"Cr": [3.42, -3.42], "Cl2": [0.03, -0.03]}, "list_of_orders": [{"order": "spins opposed in all of the Cr–Cr pairs at 3.12 Å and all at 7.11 Å", "energy_meV_per_magnetic_atom": -41}, {"order": "the ground state's order (spins opposed in all of the Cr–Cr pairs at 3.12 Å and none at 7.11 Å)", "energy_meV_per_magnetic_atom": -41}, {"order": "spins opposed in all of the Cr–Cr pairs at 3.12 Å and half at 7.11 Å", "energy_meV_per_magnetic_atom": -40}, {"order": "spins opposed in half of the Cr–Cr pairs at 3.12 Å and all at 7.11 Å", "energy_meV_per_magnetic_atom": -21}, {"order": "parallel spins", "energy_meV_per_magnetic_atom": 0}]}, "structure": {"cell": {"a": 7.249, "b": 12.277, "c": 6.157, "beta": 92.75}, "sites": [["Cs", "4e", 0, 0.3367, 0.25], ["Cr", "4a", 0, 0, 0], ["Cl", "4e", 0, 0.8464, 0.25], ["Cl", "8f", 0.2431, 0.0842, 0.2181]], "relaxed_in": "r²SCAN+U+rVV10 (U = 1 eV on Cr)", "starting_structure": "a calculated one from the Materials Project"}, "ground_state": {"method": "r²SCAN+U+rVV10", "program": "dft", "energy_above_hull_meV_per_atom": 0}, "notes_on_the_results": {"notes": ["By their coarse meshes of k-points, the list's energies can be several meV off.", "The crystal's relaxation began in space group P6_3/mmc with 10 atoms in the primitive cell, and didn't keep that symmetry.", "Spins are opposed in all of the Cr–Cr pairs at 3.08 Å. The spins form alternating (001) layers, 3.1 Å apart.", "This is the lowest state found from nine collinear starts. The list's distances and energies, per Cr, are from rougher runs with fewer k-points, on the structure relaxed from parallel spins. With the two compared states relaxed and with the full k-points, this state lies 44 meV per Cr below parallel spins. The order that is lowest in the list has no final run to set against this one, so the pattern of the opposed spins is in doubt. The list leaves out further states, from −21 up.", "The electrons with a U may settle in several states, and this is the lowest that a search found in this cell. The orbitals with a U have less symmetry than the starting structure, and the atoms were free to follow. A run that starts from free atoms' orbitals, with high parallel spins, ends instead in a metal. That lies 23 meV per atom above the lowest state that a search of the orbitals finds, with both on a starting guess that a learned potential had relaxed and DFT hadn't."]}}